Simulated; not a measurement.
{"formula": "ZrMn6Sn6", "space_group": "P6/mmm", "property": "surface energy and work function", "of": {"face": "(1 0 -1 1)", "termination": "2 Sn, with 3 Mn at 0.34 Å beneath it as cut"}, "method": {"name": "r²SCAN on a slab", "program": "dft", "known_error": "In our r²SCAN tests on four faces of Fe and Ni, work functions were 0.25 to 1.0 eV too low, and Fe's mean surface energy matched measurement; other magnets' are untested."}, "notes": ["The slab was started in the crystal's magnetic order, and no other was tried at the face.", "The surface stress is rough: in our test on one face of a metal, it went from 0.8 to 1.9 N/m with the mesh and the thickness.", "The moments are sizes, for each element's outermost atoms, however deep those lie. Each is within a sphere whose radius is about 0.4 of its atom's shortest bond, so a change in that bond at the face changes the value by that alone.", "The cut breaks 17.4 Mn–Sn (2.76 to 2.88 Å), 17.4 Sn–Sn (3.13 to 3.57 Å), 7.0 Mn–Mn (2.78 Å) and 3.5 Zr–Sn (3.21 Å) bonds per nm², for the two new faces together.", "The slab is bare and stoichiometric. A learned potential (PET-OMat) chose its cut and starting positions, from which r²SCAN relaxed it. A reconstruction may have been missed, and no other thickness was tried.", "The values leave out spin–orbit coupling.", "The remaining notes are on the crystal's structure and ground state.", "r²SCAN can give a metal moments that are too large, or that the real one lacks, and can choose the wrong order.", "r²SCAN's large moments on Mn made several metals' volumes over 5% too large in our tests."], "structure": {"cell": {"a": 5.562, "c": 9.138}, "sites": [["Zr", "1a", 0, 0, 0], ["Mn", "6i", 0.5, 0, 0.2453], ["Sn", "2c", "1/3", "2/3", 0], ["Sn", "2d", "1/3", "2/3", 0.5], ["Sn", "2e", 0, 0, 0.3286]], "relaxed_in": "r²SCAN", "starting_structure": "a calculated one from the Materials Project", "slab": {"atoms": 78, "thickness_A": 12.8, "surface_cell": {"a": 5.56, "b": 20.66, "gamma": 90.0}}}, "values": {"surface_energy_J_per_m2": 0.96, "work_function_eV": 4.39, "tensile_surface_stress_averaged_over_directions_N_per_m": 1.2, "outer_atoms_move_out_from_slab_middle_A": {"Sn": 0.03}, "moment_within_spheres_of_topmost_atoms_μB": {"Mn": 3.98}, "their_moment_within_spheres_in_the_crystal_μB": {"Mn": 3.63}}, "ground_state": {"method": "r²SCAN", "program": "dft", "energy_above_hull_meV_per_atom": 7, "magnetic_order": "antiferromagnetic"}, "run_times": {"this_property": ["The learned potential PET-OMat, first guess at the structure, which DFT may not use (26 atoms): 9 s on 4 vCPUs (Intel Xeon).", "The learned potential PET-OMat, screening and relaxations of candidate slabs, 3 runs (at most 96 atoms): from 65 s (1 face) to 2.2 min (5 faces) on 16 vCPUs (AMD EPYC), summing to 4.4 min.", "r²SCAN relaxation in a fixed cell (26 atoms, 49 k-points, spin-polarised, cell with vacuum, 4 steps): 74 s on 4 vCPUs (AMD EPYC 9R45).", "r²SCAN relaxation in a fixed cell, 3 runs (spin-polarised, cell with vacuum): from 8 s (52 atoms, 28 k-points, 5 steps) to 13 s (78 atoms, 14 k-points, 6 steps) on one H100 GPU, summing to 34 s.", "r²SCAN relaxation in a fixed cell (78 atoms, 14 k-points, spin-polarised, cell with vacuum, 5 steps): 5.3 min on 16 vCPUs (AMD EPYC).", "r²SCAN single point (26 atoms, 100 k-points, spin-polarised, cell with vacuum): 3.4 min on 4 vCPUs (Intel Xeon Platinum 8488C).", "r²SCAN single point, 4 runs (spin-polarised): from 5 s (26 atoms, 400 k-points) to 12 s (78 atoms, 30 k-points, cell with vacuum) on one H100 GPU, summing to 37 s.", "r²SCAN single point, 4 runs (spin-polarised): from 2.6 min (26 atoms, 480 k-points) to 5.3 min (52 atoms, 60 k-points, cell with vacuum) on 16 vCPUs, summing to 17 min.", "Together these used 7.4 vCPU-hours and 71 s of an H100.", "These runs were for 5 cuts of its faces together."]}}